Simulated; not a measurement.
{"formula": "BaPd3Ag9", "space_group": "C2/m", "property": "electric field gradients and quadrupole couplings", "method": {"name": "r²SCAN", "program": "our DFT code", "known_error": "In our tests on 74 crystals, 83 quadrupole couplings of various elements lay typically 10% from the measured ones, and within 25% four times in five, though small ones can be far off."}, "notes": ["The gradients are for atoms at rest. Vzz is the tensor's principal value of largest size. A coupling is the size of eQVzz/h, for the isotope's tabulated quadrupole moment Q (Stone, IAEA, INDC(NDS)-0833, 2021). A site's number counts its element's sites in the structure's order."], "caution": "Some of these results are doubtful; see the notes after them.", "values": {"sites": {"Ba": {"Vzz_1e21_V_per_m2": -1.9, "asymmetry": 0.75, "Vzz_axis": "along b", "isotope": "137Ba", "quadrupole_coupling_size_MHz": 10.8, "highest_NQR_line_MHz": 5.9}, "Pd1": {"Vzz_1e21_V_per_m2": 7.43, "asymmetry": 0.43, "isotope": "105Pd", "quadrupole_coupling_size_MHz": 119, "highest_NQR_line_MHz": 34.4}, "Pd2": {"Vzz_1e21_V_per_m2": 6.15, "asymmetry": 0.99, "isotope": "105Pd", "quadrupole_coupling_size_MHz": 98.1, "highest_NQR_line_MHz": 26.0}, "Ag1": {"Vzz_1e21_V_per_m2": -9.49, "asymmetry": 0.7}, "Ag2": {"Vzz_1e21_V_per_m2": -9.63, "asymmetry": 0.25}, "Ag3": {"Vzz_1e21_V_per_m2": 6.69, "asymmetry": 0.95}}}, "structure": {"cell": {"a": 5.509, "b": 13.381, "c": 7.17, "beta": 110.89}, "sites": [["Ba", "2a", 0, 0, 0], ["Pd", "2c", 0, 0, 0.5], ["Pd", "4e", 0.25, 0.25, 0], ["Ag", "2d", 0, 0.5, 0.5], ["Ag", "8j", 0.1112, 0.3855, 0.2271], ["Ag", "8j", 0.1558, 0.1782, 0.3502]], "relaxed_in": "r²SCAN", "starting_structure": "a calculated one from the Alexandria database"}, "ground_state": {"method": "r²SCAN", "program": "our DFT code", "energy_above_hull_meV_per_atom": 29, "magnetic_order": "none"}, "notes_on_the_results": {"notes": ["The gradient at Pd1 and Pd2 is what is left of large parts that cancel. In our repeats of gradients over 0.3 × 10²¹ V/m² that passed our other checks, our DFT code's and VASP's sizes differed by over a quarter at 3 of 36 sites of Pd and 12 of 55 of Pt.", "At Pd1, Pd2, Ag1, Ag2 and Ag3, a coarser mesh of k-points may change the gradient by up to a quarter, or by 0.04 × 10²¹ V/m² where it is small.", "Where the asymmetry is near 1, Vzz's sign and axis say little."]}, "run_times": {"this_property": ["Our DFT code, r²SCAN single point with electric field gradients, 2 runs (13 atoms): 16 s (420 k-points) and 48 s (756 k-points) on 16 vCPUs (AMD EPYC)."]}}